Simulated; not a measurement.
{"film": "amorphous In–Ga–Zn oxide (In:Ga:Zn = 2:3:1)", "defect": "an oxygen vacancy", "method": "Plane-wave PAW DFT in VASP 6.6.1, with the potentials In_d, Ga_d_GW, Zn, O and H, at 450 eV, in a periodic amorphous cell of about 72 metal atoms, made self-consistent at the one k-point (¼, ¼, ¼). Each run begins with a rough one in PBEsol, which in a charged cell gives a BRMIX warning, as it starts from neutral atoms. Every run is a single point at a structure that r²SCAN relaxed in our DFT code, in a cell that a learned potential had quenched. A defect's structure is a minimum from a search about one site. It needn't be the lowest there, nor its charge the stable one. The cell has one defect for about 100 O, and a uniform background cancels any charge. Its O are matched to the perfect film's by the least movement, which also names any vacant site, and a distance from the defect is from the nearest of that site and its H. r²SCAN and LAK are meta-GGAs, and HSE06 is a screened hybrid. A shift is a core electron's binding energy, as XPS sees it, less its element's mean in the perfect cell. An initial-state shift has no hole, and is that of the depth of r²SCAN's 1s level, for the metals too. A shift with the hole comes from the cost in total energy of taking an electron from one atom's O 1s, In 3d, Ga 2p or Zn 2p shell and out of the cell, while the valence electrons relax, without spin, and the atoms and the other core electrons are held. That cost less the 1s level's depth is set against its mean over eight O, or two atoms of that metal, drawn at random from the perfect cell, and the difference is added to the initial-state shift. A defect's cell is aligned with the perfect one on the levels of the half of the atoms that lie furthest from the defect. The atoms described are any hydroxyl's O, the nearest metal to any H on metal and, where electrons are trapped, the nearby metal or pair of metals whose spheres gain most s electrons in r²SCAN. Beside an H, those must also match the metals that hold the electrons in our DFT code. If that leaves no O or no metal, the most changed one is added, which is that within 4 Å whose 1s level the defect moves most, up or down. In, Ga and Zn count as bonded to O within 2.65, 2.35 and 2.5 Å, and to H within 2.45, 2.2 and 2.25, and H to O within 1.3.", "film's_making": "The film is modelled by 8 cubic, periodic and stoichiometric cells of 174 atoms, with no surface and no hydrogen of their own. A learned potential cooled each from a melt, at 10 K/ps from 1,900 to 700 K, at no pressure. r²SCAN relaxed the cells to zero pressure, though a cube keeps a shear stress of about 1 GPa, and aged them: it put a vacancy (neutral, and +2) or a proton at each O, or a hydride beside each metal atom, relaxed, undid that and relaxed again, and kept any form that was over 0.04 eV lower with no O–O or metal–metal bond. A wider search can still find lower ones. A sputtered or ALD film isn't made so, and its structure may differ.", "known_errors": "An initial-state shift can have the wrong sign beside a defect: in our first 450 or so defects, r²SCAN's hole added 0.4 to 1.0 eV at a hydroxyl, and took 0.3 to 1.0 eV from a metal with trapped electrons, 0.2 ± 0.1 from a hydride's metal and 0.1 ± 0.2 from an O beside a vacancy. Beside a charged defect that was alone, with no free carriers, the shifts would be roughly 0.2 eV higher for each positive charge and lower for each negative one, which can be 100% of them, and that isn't added. The few drawn atoms leave the zero of the shifts with a hole unsure by about 0.04 eV, or 8% of a shift of 0.5 eV. In five defects' cells, a cutoff of 600 eV or four k-points moved r²SCAN's shifts by at most 0.01 eV, or 2% of their mean size. Between gases, such shifts were within about 5% of those of PySCF with all electrons, though each metal had only two or three gases. No larger cell was tried, and no second code has repeated a film.", "lab_check": "Against hydroxyls' measured O 1s shifts in eight crystalline hydroxides and oxyhydroxides, r²SCAN's were 14% (0.16 eV) off on average, mostly too small, which passes our bar of 25%. LAK's and HSE06's were 12% off. In amorphous InGaZnO₄, ZnGa₂O₄ and ZnAl₂O₄, seven separations of O 1s from a metal's line, less the same in that metal's own oxide, were 92% (0.23 eV) off in r²SCAN, which misses that bar, though the sources themselves scatter by 0.1 to 0.3 eV. The shifts of metal–metal bonds in GaSe and InSe had the right sign and were 33% too small, but are too few for a test. No shift at a vacancy or a hydride was checked.", "series": "XPS shifts: oxygen vacancies in amorphous In–Ga–Zn oxide (In:Ga:Zn = 2:3:1)", "cell": {"name": "cell 5, site 98", "atoms_with_no_defect": "In24 Ga36 Zn12 O102", "side_Å": 12.95, "film's_density_g/cm³": 5.81}, "charge": "+2", "metals_about_the_vacant_site_in_the_perfect_film": "In4", "atoms_within_4_Å_of_the_defect_or_described_below,_by_their_numbers_in_this_cell,_xyz_in_Å": "the vacant site: 0.00 0.00 0.00; In 11: 0.77 1.61 -1.20; O 82: -0.99 -1.93 -0.85; O 147: 1.76 1.34 0.72; In 8: -1.07 -0.62 2.07; O 79: -0.17 0.00 -2.41; O 164: 1.00 -1.33 1.94; In 23: -2.20 -0.24 -1.36; O 144: -2.57 0.00 0.73; Ga 37: 0.42 -1.82 -2.00; O 154: -0.57 2.75 -0.15; In 22: 2.62 -0.88 0.65; O 98: 2.05 -1.86 -1.17; O 125: -0.91 1.43 2.65; In 3: 0.28 2.85 1.72; O 101: 2.52 1.12 -2.17; O 99: -1.32 -2.68 1.87; O 162: -2.75 1.78 -1.76; Ga 26: -1.33 -3.56 -0.06", "atoms": [{"line": "O 1s of atom 79", "is": "the most changed O within 4 Å", "neighbours_(and_how_many_O_each_metal_has)": "Ga at 1.96 Å (4 O), In at 2.22 Å (5 O), In at 2.27 Å (5 O), In at 2.30 Å (6 O)", "from_the_defect_Å": 2.42, "in_the_perfect_film": "Ga at 1.91 Å (4 O), In at 2.14 Å (5 O), In at 2.38 Å (6 O), In at 2.39 Å (6 O)", "moved_from_there_Å": 0.29, "initial-state_shift_in_r²SCAN_eV": 0.99, "of_which_the_change_from_the_perfect_film_eV": 0.86, "shift_with_the_hole_eV": {"r²SCAN": 0.62, "LAK": 0.64, "HSE06": 0.68}}, {"line": "In 3d of atom 8", "is": "the most changed metal within 4 Å", "neighbours": "O at 2.09, 2.11, 2.13, 2.19 and 2.19 Å; nearest metal Zn at 3.38 Å", "from_the_defect_Å": 2.41, "in_the_perfect_film": "O at 2.13, 2.15, 2.17, 2.20, 2.24 and 2.27 Å; nearest metal In at 3.27 Å", "moved_from_there_Å": 0.23, "initial-state_shift_in_r²SCAN_eV": 0.48, "of_which_the_change_from_the_perfect_film_eV": 0.47, "shift_with_the_hole_eV": {"r²SCAN": 0.47, "LAK": 0.46, "HSE06": 0.51}}], "other_atoms_within_4_Å": {"columns": "the atom (and its neighbours), its distance from the defect in Å, its initial-state shift in r²SCAN, and the change in that from the perfect film, in eV", "rows": ["In 11 (5 O, was 6 O) 2.15 0.32 0.32", "O 82 (InGa2) 2.33 0.23 0.57", "O 147 (In3Ga) 2.33 0.26 0.37", "O 164 (In4) 2.56 0.61 0.25", "In 23 (6 O) 2.60 -0.04 0.38", "O 144 (In2Ga) 2.67 0.04 0.32", "Ga 37 (4 O) 2.74 0.39 0.32", "O 154 (In3) 2.81 -0.13 0.49", "In 22 (6 O, was 5 O) 2.84 0.66 0.27", "O 98 (InGa2) 3.01 0.41 0.10", "O 125 (In3Zn) 3.14 0.23 0.16", "In 3 (5 O) 3.34 0.03 0.22", "O 101 (InGa2) 3.51 -0.21 0.05", "O 99 (In2Ga2) 3.52 0.04 0.09", "O 162 (In2Ga) 3.72 -0.14 0.02", "Ga 26 (5 O) 3.80 -0.45 0.17"]}, "initial-state_shifts_in_r²SCAN_of_the_cell's_101_O": {"mean_change_from_the_perfect_film_of_the_11_within_4_Å_eV": 0.3, "greatest_eV": {"here": 1.04, "at_the_same_sites_in_the_perfect_film": 1.01}, "number_over_+0.8_eV": {"here": 2, "at_the_same_sites_in_the_perfect_film": 2}}, "rough_addition_to_the_shifts_beside_the_defect_if_it_were_alone,_with_no_background_or_free_carriers,_as_a_point_charge_in_the_film's_calculated_static_permittivity_eV": 0.4, "mean_seconds_for_one_hole_on_16_vCPUs,_with_the_last_two_starting_from_r²SCAN's_orbitals": {"the start in PBEsol": 218, "r²SCAN": 362, "LAK": 444, "HSE06": 2424}, "run_times": ["r²SCAN ground state, with core levels and field gradients, in VASP, 2 runs (173 to 174 atoms): 768 to 821 s each on 16 vCPUs (AMD EPYC, Intel Xeon).", "single points with a core hole in r²SCAN, then LAK, then HSE06, in VASP, 2 runs (173 atoms): 3,288 to 3,613 s each on 16 vCPUs (AMD EPYC, Intel Xeon).", "LAK ground state, with core levels and field gradients, in VASP (173 atoms): 745 s on 16 vCPUs (AMD EPYC).", "HSE06 ground state, with core levels and field gradients, in VASP (173 atoms): 3,417 s on 16 vCPUs (Intel Xeon)."]}